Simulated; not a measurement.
{"material": "amorphous Ba₀.₉Al₀.₁O₁.₀₅ on 4H-SiC", "family": "amorphous insulators on GaN and silicon carbide", "design": {"channel": "4H-SiC", "host": "Ba", "guest": "Al", "share": 0.1, "nitrogen": 0}, "what": "one periodic stack of amorphous Ba₀.₉Al₀.₁O₁.₀₅ and 4H-SiC(0001), with two interfaces", "formula": "Al4Ba37C120H24O55Si120", "method": "Quenched from the melt with the learned potential PET-MAD, and partly relaxed in r²SCAN with the channel's inner planes held. The barriers use this stack's line-up, HSE06 edges for the channel, and dielectric-dependent PBE0 edges for the vibrating glass. The channel is two mirrored halves, whose backs are capped with hydrogen and face each other across a gap.", "check_against_measurements": {"summary": "Barriers for holes were compared with 18 photoemission values from three groups, mostly of simple oxides on GaN. A change of insulator within one group's values was 0.63 eV off, against 1.03 eV for predicting no change, but among the metal oxides alone it was hardly better than predicting no change. Barriers for electrons failed the same check (1.6 eV off, no better than no change), and oxynitrides, the interface's own dipole and the other properties are unchecked.", "properties": {"barrier for holes": {"bar": "missed, with an error in a change of 0.63 eV, where 0.5 was allowed and predicting no change gives 1.03", "least_change_taken_as_resolved": "0.65 eV"}}, "failed": {"barrier for electrons": "an error in a change of 1.63 eV, against a bar of 0.50 and 1.60 for predicting no change"}}, "known_limit": "Against 12 measured cases on GaN and SiC, ten of this method's conduction edges were within about 0.8 eV, as often high as low. MgO's was about 3 eV too low, and that of an oxide of Al and Ti 1.5 eV too high. So a change in the barrier for electrons between insulators was no better than predicting none.", "caveats": ["By our own rule, a cell is partly crystallised if its cations' strongest Bragg peak is over half a perfect crystal's. Glassy ones have 0.15 to 0.4 of it, and some lie between.", "The hybrid's gaps of these glasses can miss those of real films by about 2 eV either way. Silica's is 9.9 eV against a measured 8.9 (Afanas'ev and Stesmans, 2000), and MgO's barriers on GaN are 2.3 eV for holes and 0.1 for electrons, against a measured 1.2 and 2.8 (Supardan and colleagues, 2019)."], "quench_ps": 13.8, "partly_crystallised": false, "strongest_bragg_peak_of_the_cations": 0.257, "barriers_ev": {"electrons": -0.294, "holes": 1.266}, "r2scan_gap_at_one_k_point_ev": 1.324, "largest_force_left_ev_angstrom": 0.418, "structure_from_learned_potential": {"lattice_angstrom": [[9.228, 5.328, 0.0], [-9.228, 5.328, 0.0], [0.0, 0.0, 54.236]], "sites_fractional": [["Si", 0.9993, 0.4998, 0.4945], ["Si", 0.1585, 0.8284, 0.5065], ["Si", 0.0008, 0.0021, 0.5078], ["Si", 0.1656, 0.3341, 0.5031], ["Si", 0.332, 0.6683, 0.5042], ["Si", 0.3334, 0.171, 0.5072], ["Si", 0.4997, 0.5046, 0.5042], ["Si", 0.6668, 0.837, 0.5071], ["Si", 0.4944, 0.9981, 0.5084], ["Si", 0.6638, 0.3307, 0.5073], ["Si", 0.8304, 0.6681, 0.5064], ["Si", 0.8322, 0.1695, 0.5071], ["C", 0.1667, 0.6685, 0.4925], ["C", 0.3287, 0.999, 0.4954], ["C", 0.166, 0.167, 0.494], ["C", 0.332, 0.502, 0.4923], ["C", 0.4987, 0.8351, 0.4945], ["C", 0.5012, 0.3359, 0.4944], ["C", 0.6669, 0.67, 0.4939], ["C", 0.8344, 0.0035, 0.4951], ["C", 0.6632, 0.1652, 0.4951], ["C", 0.8308, 0.4994, 0.4939], ["C", 0.9966, 0.8336, 0.4944], ["C", 0.9976, 0.3314, 0.4924], ["Si", 0.1683, 0.6688, 0.4576], ["Si", 0.3326, 0.0003, 0.46], ["Si", 0.1667, 0.1657, 0.4592], ["Si", 0.334, 0.5005, 0.4582], ["Si", 0.5007, 0.8344, 0.4595], ["Si", 0.4999, 0.3329, 0.4594], ["Si", 0.6672, 0.6683, 0.4592], ["Si", 0.8332, 0.0002, 0.4599], ["Si", 0.6649, 0.1652, 0.4599], ["Si", 0.831, 0.4997, 0.4582], ["Si", 0.9993, 0.8345, 0.4596], ["Si", 0.9991, 0.3311, 0.4575], ["C", 0.1667, 0.5, 0.4473], ["C", 0.3333, 0.8333, 0.4473], ["C", 0.1667, 1.0, 0.4473], ["C", 0.3333, 0.3333, 0.4473], ["C", 0.5, 0.6667, 0.4473], ["C", 0.5, 0.1667, 0.4473], ["C", 0.6667, 0.5, 0.4473], ["C", 0.8333, 0.8333, 0.4473], ["C", 0.6667, 1.0, 0.4473], ["C", 0.8333, 0.3333, 0.4473], ["C", 0.0, 0.6667, 0.4473], ["C", 0.0, 0.1667, 0.4473], ["Si", 0.1667, 0.5, 0.4124], ["Si", 0.3333, 0.8333, 0.4124], ["Si", 0.1667, 1.0, 0.4124], ["Si", 0.3333, 0.3333, 0.4124], ["Si", 0.5, 0.6667, 0.4124], ["Si", 0.5, 0.1667, 0.4124], ["Si", 0.6667, 0.5, 0.4124], ["Si", 0.8333, 0.8333, 0.4124], ["Si", 0.6667, 1.0, 0.4124], ["Si", 0.8333, 0.3333, 0.4124], ["Si", 0.0, 0.6667, 0.4124], ["Si", 0.0, 0.1667, 0.4124], ["C", 0.1667, 0.6667, 0.4008], ["C", 0.3333, 0.0, 0.4008], ["C", 0.1667, 0.1667, 0.4008], ["C", 0.3333, 0.5, 0.4008], ["C", 0.5, 0.8333, 0.4008], ["C", 0.5, 0.3333, 0.4008], ["C", 0.6667, 0.6667, 0.4008], ["C", 0.8333, 0.0, 0.4008], ["C", 0.6667, 0.1667, 0.4008], ["C", 0.8333, 0.5, 0.4008], ["C", 0.0, 0.8333, 0.4008], ["C", 0.0, 0.3333, 0.4008], ["Si", 0.1667, 0.6667, 0.366], ["Si", 0.3333, 0.0, 0.366], ["Si", 0.1667, 0.1667, 0.366], ["Si", 0.3333, 0.5, 0.366], ["Si", 0.5, 0.8333, 0.366], ["Si", 0.5, 0.3333, 0.366], ["Si", 0.6667, 0.6667, 0.366], ["Si", 0.8333, 0.0, 0.366], ["Si", 0.6667, 0.1667, 0.366], ["Si", 0.8333, 0.5, 0.366], ["Si", 0.0, 0.8333, 0.366], ["Si", 0.0, 0.3333, 0.366], ["C", 1.0, 0.5, 0.3545], ["C", 0.1667, 0.8333, 0.3545], ["C", 0.0, 0.0, 0.3545], ["C", 0.1667, 0.3333, 0.3545], ["C", 0.3333, 0.6667, 0.3545], ["C", 0.3333, 0.1667, 0.3545], ["C", 0.5, 0.5, 0.3545], ["C", 0.6667, 0.8333, 0.3545], ["C", 0.5, 1.0, 0.3545], ["C", 0.6667, 0.3333, 0.3545], ["C", 0.8333, 0.6667, 0.3545], ["C", 0.8333, 0.1667, 0.3545], ["Si", 1.0, 0.5, 0.3196], ["Si", 0.1667, 0.8333, 0.3196], ["Si", 0.0, 0.0, 0.3196], ["Si", 0.1667, 0.3333, 0.3196], ["Si", 0.3333, 0.6667, 0.3196], ["Si", 0.3333, 0.1667, 0.3196], ["Si", 0.5, 0.5, 0.3196], ["Si", 0.6667, 0.8333, 0.3196], ["Si", 0.5, 1.0, 0.3196], ["Si", 0.6667, 0.3333, 0.3196], ["Si", 0.8333, 0.6667, 0.3196], ["Si", 0.8333, 0.1667, 0.3196], ["C", 0.1667, 0.6667, 0.308], ["C", 0.3333, 0.0, 0.308], ["C", 0.1667, 0.1667, 0.308], ["C", 0.3333, 0.5, 0.308], ["C", 0.5, 0.8333, 0.308], ["C", 0.5, 0.3333, 0.308], ["C", 0.6667, 0.6667, 0.308], ["C", 0.8333, 0.0, 0.308], ["C", 0.6667, 0.1667, 0.308], ["C", 0.8333, 0.5, 0.308], ["C", 0.0, 0.8333, 0.308], ["C", 0.0, 0.3333, 0.308], ["H", 0.1667, 0.6667, 0.2882], ["H", 0.3333, 0.0, 0.2882], ["H", 0.1667, 0.1667, 0.2882], ["H", 0.3333, 0.5, 0.2882], ["H", 0.5, 0.8333, 0.2882], ["H", 0.5, 0.3333, 0.2882], ["H", 0.6667, 0.6667, 0.2882], ["H", 0.8333, 0.0, 0.2882], ["H", 0.6667, 0.1667, 0.2882], ["H", 0.8333, 0.5, 0.2882], ["H", 0.0, 0.8333, 0.2882], ["H", 0.0, 0.3333, 0.2882], ["Si", 0.0009, 0.5009, 0.0078], ["Si", 0.1632, 0.8325, 0.9987], ["Si", 0.0015, 0.0021, 0.0007], ["Si", 0.1699, 0.335, 0.9998], ["Si", 0.3354, 0.6669, 0.9985], ["Si", 0.3331, 0.1692, 0.9983], ["Si", 0.5017, 0.5017, 0.0001], ["Si", 0.6718, 0.8348, 0.9986], ["Si", 0.4979, 0.9966, 0.9971], ["Si", 0.6655, 0.3347, 0.9989], ["Si", 0.8354, 0.6706, 0.0004], ["Si", 0.8337, 0.1658, 0.9992], ["C", 0.1685, 0.6683, 0.0118], ["C", 0.3325, 0.9995, 0.0102], ["C", 0.168, 0.169, 0.0119], ["C", 0.3343, 0.5007, 0.0112], ["C", 0.5016, 0.8336, 0.0105], ["C", 0.5012, 0.3341, 0.0114], ["C", 0.6682, 0.6673, 0.0119], ["C", 0.8346, 0.0027, 0.0119], ["C", 0.6667, 0.1675, 0.0097], ["C", 0.8328, 0.5006, 0.0119], ["C", 0.0001, 0.8347, 0.0118], ["C", 0.0007, 0.3327, 0.0119], ["Si", 0.1684, 0.6684, 0.047], ["Si", 0.3333, 0.0002, 0.0454], ["Si", 0.1676, 0.1672, 0.0463], ["Si", 0.3341, 0.5002, 0.0461], ["Si", 0.5005, 0.8336, 0.0455], ["Si", 0.4998, 0.3328, 0.0461], ["Si", 0.6668, 0.6673, 0.0463], ["Si", 0.8328, 0.0001, 0.0463], ["Si", 0.6656, 0.1658, 0.0455], ["Si", 0.832, 0.4999, 0.0472], ["Si", 0.0001, 0.8342, 0.0464], ["Si", 0.0001, 0.332, 0.0472], ["C", 0.1667, 0.5, 0.0579], ["C", 0.3333, 0.8333, 0.0579], ["C", 0.1667, 1.0, 0.0579], ["C", 0.3333, 0.3333, 0.0579], ["C", 0.5, 0.6667, 0.0579], ["C", 0.5, 0.1667, 0.0579], ["C", 0.6667, 0.5, 0.0579], ["C", 0.8333, 0.8333, 0.0579], ["C", 0.6667, 1.0, 0.0579], ["C", 0.8333, 0.3333, 0.0579], ["C", 0.0, 0.6667, 0.0579], ["C", 0.0, 0.1667, 0.0579], ["Si", 0.1667, 0.5, 0.0928], ["Si", 0.3333, 0.8333, 0.0928], ["Si", 0.1667, 1.0, 0.0928], ["Si", 0.3333, 0.3333, 0.0928], ["Si", 0.5, 0.6667, 0.0928], ["Si", 0.5, 0.1667, 0.0928], ["Si", 0.6667, 0.5, 0.0928], ["Si", 0.8333, 0.8333, 0.0928], ["Si", 0.6667, 1.0, 0.0928], ["Si", 0.8333, 0.3333, 0.0928], ["Si", 0.0, 0.6667, 0.0928], ["Si", 0.0, 0.1667, 0.0928], ["C", 0.1667, 0.6667, 0.1045], ["C", 0.3333, 0.0, 0.1045], ["C", 0.1667, 0.1667, 0.1045], ["C", 0.3333, 0.5, 0.1045], ["C", 0.5, 0.8333, 0.1045], ["C", 0.5, 0.3333, 0.1045], ["C", 0.6667, 0.6667, 0.1045], ["C", 0.8333, 0.0, 0.1045], ["C", 0.6667, 0.1667, 0.1045], ["C", 0.8333, 0.5, 0.1045], ["C", 0.0, 0.8333, 0.1045], ["C", 0.0, 0.3333, 0.1045], ["Si", 0.1667, 0.6667, 0.1393], ["Si", 0.3333, 0.0, 0.1393], ["Si", 0.1667, 0.1667, 0.1393], ["Si", 0.3333, 0.5, 0.1393], ["Si", 0.5, 0.8333, 0.1393], ["Si", 0.5, 0.3333, 0.1393], ["Si", 0.6667, 0.6667, 0.1393], ["Si", 0.8333, 0.0, 0.1393], ["Si", 0.6667, 0.1667, 0.1393], ["Si", 0.8333, 0.5, 0.1393], ["Si", 0.0, 0.8333, 0.1393], ["Si", 0.0, 0.3333, 0.1393], ["C", 1.0, 0.5, 0.1508], ["C", 0.1667, 0.8333, 0.1508], ["C", 0.0, 0.0, 0.1508], ["C", 0.1667, 0.3333, 0.1508], ["C", 0.3333, 0.6667, 0.1508], ["C", 0.3333, 0.1667, 0.1508], ["C", 0.5, 0.5, 0.1508], ["C", 0.6667, 0.8333, 0.1508], ["C", 0.5, 1.0, 0.1508], ["C", 0.6667, 0.3333, 0.1508], ["C", 0.8333, 0.6667, 0.1508], ["C", 0.8333, 0.1667, 0.1508], ["Si", 1.0, 0.5, 0.1857], ["Si", 0.1667, 0.8333, 0.1857], ["Si", 0.0, 0.0, 0.1857], ["Si", 0.1667, 0.3333, 0.1857], ["Si", 0.3333, 0.6667, 0.1857], ["Si", 0.3333, 0.1667, 0.1857], ["Si", 0.5, 0.5, 0.1857], ["Si", 0.6667, 0.8333, 0.1857], ["Si", 0.5, 1.0, 0.1857], ["Si", 0.6667, 0.3333, 0.1857], ["Si", 0.8333, 0.6667, 0.1857], ["Si", 0.8333, 0.1667, 0.1857], ["C", 0.1667, 0.6667, 0.1973], ["C", 0.3333, 0.0, 0.1973], ["C", 0.1667, 0.1667, 0.1973], ["C", 0.3333, 0.5, 0.1973], ["C", 0.5, 0.8333, 0.1973], ["C", 0.5, 0.3333, 0.1973], ["C", 0.6667, 0.6667, 0.1973], ["C", 0.8333, 0.0, 0.1973], ["C", 0.6667, 0.1667, 0.1973], ["C", 0.8333, 0.5, 0.1973], ["C", 0.0, 0.8333, 0.1973], ["C", 0.0, 0.3333, 0.1973], ["H", 0.1667, 0.6667, 0.2171], ["H", 0.3333, 0.0, 0.2171], ["H", 0.1667, 0.1667, 0.2171], ["H", 0.3333, 0.5, 0.2171], ["H", 0.5, 0.8333, 0.2171], ["H", 0.5, 0.3333, 0.2171], ["H", 0.6667, 0.6667, 0.2171], ["H", 0.8333, 0.0, 0.2171], ["H", 0.6667, 0.1667, 0.2171], ["H", 0.8333, 0.5, 0.2171], ["H", 0.0, 0.8333, 0.2171], ["H", 0.0, 0.3333, 0.2171], ["Ba", 0.6757, 0.177, 0.9343], ["Ba", 0.7477, 0.5565, 0.6266], ["O", 0.8074, 0.0363, 0.6003], ["O", 0.4129, 0.3311, 0.7195], ["O", 0.3201, 0.6571, 0.9693], ["Ba", 0.982, 0.9963, 0.6274], ["Ba", 0.4086, 0.125, 0.6297], ["Ba", 0.3387, 0.7922, 0.8061], ["O", 0.6906, 0.8363, 0.9694], ["O", 0.5547, 0.2852, 0.775], ["O", 0.5125, 0.5049, 0.9699], ["O", 0.5001, 0.9967, 0.9674], ["O", 0.4945, 0.662, 0.7318], ["O", 0.3147, 0.652, 0.5344], ["O", 0.4361, 0.356, 0.6595], ["O", 0.6762, 0.3411, 0.5371], ["O", 0.2062, 0.1537, 0.6028], ["O", 0.483, 0.8503, 0.6868], ["Ba", 0.4949, 0.7844, 0.5722], ["Ba", 0.3338, 0.3584, 0.9313], ["O", 0.8878, 0.4798, 0.6648], ["Ba", 0.9114, 0.201, 0.8896], ["Ba", 0.5326, 0.4968, 0.7606], ["O", 0.6721, 0.5664, 0.9264], ["O", 0.2841, 0.6397, 0.6436], ["Ba", 0.1627, 0.6988, 0.6774], ["O", 0.1576, 0.5029, 0.7054], ["Ba", 0.2996, 0.9921, 0.9378], ["O", 0.3189, 0.4939, 0.5766], ["O", 0.3199, 0.0017, 0.6783], ["O", 0.0375, 0.1497, 0.9262], ["O", 0.6088, 0.1212, 0.6586], ["Ba", 0.3229, 0.438, 0.6242], ["Ba", 0.3652, 0.4694, 0.8317], ["O", 0.3809, 0.8591, 0.7579], ["O", 0.8224, 0.6493, 0.5359], ["O", 0.0206, 0.1942, 0.6602], ["Ba", 0.2521, 0.5919, 0.7505], ["Al", 0.6699, 0.5167, 0.9566], ["O", 0.4795, 0.0104, 0.8271], ["O", 0.6258, 0.3112, 0.6045], ["Ba", 0.6213, 0.3626, 0.6889], ["Ba", 0.5989, 0.9183, 0.7334], ["Ba", 0.4015, 0.1101, 0.7463], ["Ba", 0.5076, 0.3748, 0.569], ["Ba", 0.0783, 0.5621, 0.9449], ["Ba", 0.9241, 0.2961, 0.6906], ["Ba", 0.2463, 0.98, 0.5667], ["Ba", 0.6757, 0.1514, 0.5709], ["Ba", 0.409, 0.5704, 0.6906], ["O", 0.4779, 0.222, 0.9089], ["Ba", 0.9116, 0.8353, 0.9324], ["O", 0.3708, 0.5498, 0.7893], ["Ba", 0.9573, 0.5119, 0.5505], ["O", 0.3402, 0.1863, 0.5368], ["O", 0.8588, 0.1776, 0.9691], ["O", 0.1419, 0.8099, 0.9696], ["O", 0.5155, 0.3583, 0.8455], ["O", 0.9722, 0.4081, 0.5904], ["Ba", 0.2296, 0.1813, 0.687], ["Ba", 0.0473, 0.2176, 0.5721], ["Ba", 0.8395, 0.2686, 0.6292], ["O", 0.1655, 0.3524, 0.5329], ["O", 0.1518, 0.3263, 0.9698], ["O", 0.6676, 0.8388, 0.5367], ["Al", 0.008, 0.1636, 0.9568], ["O", 0.8559, 0.2021, 0.5362], ["O", 0.4015, 0.9133, 0.5998], ["O", 0.6988, 0.2052, 0.8643], ["O", 0.3666, 0.6895, 0.8483], ["O", 0.5902, 0.6604, 0.6143], ["O", 0.6769, 0.3624, 0.9688], ["O", 0.3304, 0.1806, 0.9689], ["Ba", 0.1607, 0.6236, 0.8834], ["O", 0.5807, 0.1283, 0.7105], ["Ba", 0.6468, 0.2686, 0.8169], ["Ba", 0.8372, 0.818, 0.5683], ["O", 0.83, 0.655, 0.9704], ["O", 0.0104, 0.0044, 0.5376], ["O", 0.2725, 0.5551, 0.9139], ["Ba", 0.1481, 0.6636, 0.6078], ["Al", 0.4947, 0.0209, 0.6838], ["Al", 0.3178, 0.4989, 0.5452], ["O", 0.9008, 0.3968, 0.9096], ["O", 0.6741, 0.9715, 0.9049], ["O", 0.1377, 0.7897, 0.5355], ["O", 0.1063, 0.7808, 0.9114], ["Ba", 0.4154, 0.1218, 0.8665], ["O", 0.487, 0.992, 0.5382], ["Ba", 0.6039, 0.9241, 0.86], ["O", 0.0041, 0.0121, 0.9708], ["Ba", 0.547, 0.8533, 0.6365], ["Ba", 0.5164, 0.7556, 0.9353], ["Ba", 0.7072, 0.4366, 0.8881], ["O", 0.4804, 0.5144, 0.534], ["O", 0.9761, 0.7628, 0.6049]]}, "structure_after_r2scan": {"lattice_angstrom": [[9.228, 5.328, 0.0], [-9.228, 5.328, 0.0], [0.0, 0.0, 54.236]], "sites_fractional": [["Si", 0.0009, 0.4997, 0.4951], ["Si", 0.1571, 0.827, 0.5067], ["Si", 0.0017, 0.0014, 0.5068], ["Si", 0.1665, 0.3339, 0.5031], ["Si", 0.3342, 0.6684, 0.5049], ["Si", 0.3333, 0.1691, 0.5075], ["Si", 0.5, 0.5035, 0.5045], ["Si", 0.671, 0.8363, 0.507], ["Si", 0.4971, 0.9971, 0.5078], ["Si", 0.6663, 0.3281, 0.5068], ["Si", 0.829, 0.6628, 0.5059], ["Si", 0.8343, 0.1677, 0.5065], ["C", 0.1683, 0.6683, 0.493], ["C", 0.329, 0.9975, 0.4957], ["C", 0.1675, 0.1673, 0.494], ["C", 0.3329, 0.5015, 0.4926], ["C", 0.5011, 0.8338, 0.4947], ["C", 0.502, 0.3347, 0.4948], ["C", 0.6669, 0.668, 0.4939], ["C", 0.8356, 0.0024, 0.4945], ["C", 0.6648, 0.1633, 0.4947], ["C", 0.8314, 0.4972, 0.4933], ["C", 0.9957, 0.8313, 0.4943], ["C", 0.999, 0.3315, 0.4922], ["Si", 0.1685, 0.6687, 0.4578], ["Si", 0.3323, 1.0, 0.4601], ["Si", 0.1673, 0.1661, 0.4592], ["Si", 0.3342, 0.5006, 0.4584], ["Si", 0.501, 0.8338, 0.4596], ["Si", 0.5, 0.3327, 0.4596], ["Si", 0.6671, 0.6678, 0.4592], ["Si", 0.8332, 0.9999, 0.4597], ["Si", 0.6652, 0.1648, 0.4597], ["Si", 0.8313, 0.4992, 0.458], ["Si", 0.999, 0.8339, 0.4595], ["Si", 0.9992, 0.3312, 0.4575], ["C", 0.1667, 0.5, 0.4473], ["C", 0.3333, 0.8333, 0.4473], ["C", 0.1667, 1.0, 0.4473], ["C", 0.3333, 0.3333, 0.4473], ["C", 0.5, 0.6667, 0.4473], ["C", 0.5, 0.1667, 0.4473], ["C", 0.6667, 0.5, 0.4473], ["C", 0.8333, 0.8333, 0.4473], ["C", 0.6667, 1.0, 0.4473], ["C", 0.8333, 0.3333, 0.4473], ["C", 0.0, 0.6667, 0.4473], ["C", 0.0, 0.1667, 0.4473], ["Si", 0.1667, 0.5, 0.4124], ["Si", 0.3333, 0.8333, 0.4124], ["Si", 0.1667, 1.0, 0.4124], ["Si", 0.3333, 0.3333, 0.4124], ["Si", 0.5, 0.6667, 0.4124], ["Si", 0.5, 0.1667, 0.4124], ["Si", 0.6667, 0.5, 0.4124], ["Si", 0.8333, 0.8333, 0.4124], ["Si", 0.6667, 1.0, 0.4124], ["Si", 0.8333, 0.3333, 0.4124], ["Si", 0.0, 0.6667, 0.4124], ["Si", 0.0, 0.1667, 0.4124], ["C", 0.1667, 0.6667, 0.4008], ["C", 0.3333, 0.0, 0.4008], ["C", 0.1667, 0.1667, 0.4008], ["C", 0.3333, 0.5, 0.4008], ["C", 0.5, 0.8333, 0.4008], ["C", 0.5, 0.3333, 0.4008], ["C", 0.6667, 0.6667, 0.4008], ["C", 0.8333, 0.0, 0.4008], ["C", 0.6667, 0.1667, 0.4008], ["C", 0.8333, 0.5, 0.4008], ["C", 0.0, 0.8333, 0.4008], ["C", 0.0, 0.3333, 0.4008], ["Si", 0.1667, 0.6667, 0.366], ["Si", 0.3333, 0.0, 0.366], ["Si", 0.1667, 0.1667, 0.366], ["Si", 0.3333, 0.5, 0.366], ["Si", 0.5, 0.8333, 0.366], ["Si", 0.5, 0.3333, 0.366], ["Si", 0.6667, 0.6667, 0.366], ["Si", 0.8333, 0.0, 0.366], ["Si", 0.6667, 0.1667, 0.366], ["Si", 0.8333, 0.5, 0.366], ["Si", 0.0, 0.8333, 0.366], ["Si", 0.0, 0.3333, 0.366], ["C", 1.0, 0.5, 0.3545], ["C", 0.1667, 0.8333, 0.3545], ["C", 0.0, 0.0, 0.3545], ["C", 0.1667, 0.3333, 0.3545], ["C", 0.3333, 0.6667, 0.3545], ["C", 0.3333, 0.1667, 0.3545], ["C", 0.5, 0.5, 0.3545], ["C", 0.6667, 0.8333, 0.3545], ["C", 0.5, 1.0, 0.3545], ["C", 0.6667, 0.3333, 0.3545], ["C", 0.8333, 0.6667, 0.3545], ["C", 0.8333, 0.1667, 0.3545], ["Si", 1.0, 0.5, 0.3196], ["Si", 0.1667, 0.8333, 0.3196], ["Si", 0.0, 0.0, 0.3196], ["Si", 0.1667, 0.3333, 0.3196], ["Si", 0.3333, 0.6667, 0.3196], ["Si", 0.3333, 0.1667, 0.3196], ["Si", 0.5, 0.5, 0.3196], ["Si", 0.6667, 0.8333, 0.3196], ["Si", 0.5, 1.0, 0.3196], ["Si", 0.6667, 0.3333, 0.3196], ["Si", 0.8333, 0.6667, 0.3196], ["Si", 0.8333, 0.1667, 0.3196], ["C", 0.1667, 0.6667, 0.308], ["C", 0.3333, 0.0, 0.308], ["C", 0.1667, 0.1667, 0.308], ["C", 0.3333, 0.5, 0.308], ["C", 0.5, 0.8333, 0.308], ["C", 0.5, 0.3333, 0.308], ["C", 0.6667, 0.6667, 0.308], ["C", 0.8333, 0.0, 0.308], ["C", 0.6667, 0.1667, 0.308], ["C", 0.8333, 0.5, 0.308], ["C", 0.0, 0.8333, 0.308], ["C", 0.0, 0.3333, 0.308], ["H", 0.1667, 0.6667, 0.2882], ["H", 0.3333, 0.0, 0.2882], ["H", 0.1667, 0.1667, 0.2882], ["H", 0.3333, 0.5, 0.2882], ["H", 0.5, 0.8333, 0.2882], ["H", 0.5, 0.3333, 0.2882], ["H", 0.6667, 0.6667, 0.2882], ["H", 0.8333, 0.0, 0.2882], ["H", 0.6667, 0.1667, 0.2882], ["H", 0.8333, 0.5, 0.2882], ["H", 0.0, 0.8333, 0.2882], ["H", 0.0, 0.3333, 0.2882], ["Si", 0.0006, 0.5007, 0.0081], ["Si", 0.1608, 0.829, 0.9983], ["Si", 0.001, 0.0006, 0.0009], ["Si", 0.1701, 0.3339, 0.0002], ["Si", 0.3371, 0.6674, 0.9989], ["Si", 0.3331, 0.1674, 0.9981], ["Si", 0.5015, 0.5008, 0.0002], ["Si", 0.6718, 0.8342, 0.9987], ["Si", 0.5005, 0.9965, 0.9978], ["Si", 0.6655, 0.3345, 0.9993], ["Si", 0.8345, 0.6697, 0.0006], ["Si", 0.8344, 0.1656, 0.9997], ["C", 0.169, 0.6676, 0.0117], ["C", 0.3321, 0.9975, 0.0097], ["C", 0.1683, 0.1678, 0.0118], ["C", 0.3345, 0.5001, 0.0112], ["C", 0.5026, 0.8331, 0.0108], ["C", 0.5002, 0.3327, 0.0113], ["C", 0.6675, 0.6665, 0.0119], ["C", 0.8347, 0.0017, 0.0119], ["C", 0.6675, 0.1676, 0.0099], ["C", 0.8327, 0.5002, 0.012], ["C", 0.0, 0.8337, 0.0117], ["C", 0.0011, 0.3329, 0.0119], ["Si", 0.1683, 0.6681, 0.047], ["Si", 0.3328, 0.9996, 0.0452], ["Si", 0.1678, 0.167, 0.0463], ["Si", 0.3343, 0.5, 0.0461], ["Si", 0.5008, 0.8332, 0.0456], ["Si", 0.4995, 0.3324, 0.046], ["Si", 0.6667, 0.6672, 0.0463], ["Si", 0.8327, 0.9998, 0.0463], ["Si", 0.6659, 0.166, 0.0456], ["Si", 0.832, 0.4999, 0.0473], ["Si", 0.0001, 0.834, 0.0463], ["Si", 0.0001, 0.3322, 0.0473], ["C", 0.1667, 0.5, 0.0579], ["C", 0.3333, 0.8333, 0.0579], ["C", 0.1667, 1.0, 0.0579], ["C", 0.3333, 0.3333, 0.0579], ["C", 0.5, 0.6667, 0.0579], ["C", 0.5, 0.1667, 0.0579], ["C", 0.6667, 0.5, 0.0579], ["C", 0.8333, 0.8333, 0.0579], ["C", 0.6667, 1.0, 0.0579], ["C", 0.8333, 0.3333, 0.0579], ["C", 0.0, 0.6667, 0.0579], ["C", 0.0, 0.1667, 0.0579], ["Si", 0.1667, 0.5, 0.0928], ["Si", 0.3333, 0.8333, 0.0928], ["Si", 0.1667, 1.0, 0.0928], ["Si", 0.3333, 0.3333, 0.0928], ["Si", 0.5, 0.6667, 0.0928], ["Si", 0.5, 0.1667, 0.0928], ["Si", 0.6667, 0.5, 0.0928], ["Si", 0.8333, 0.8333, 0.0928], ["Si", 0.6667, 1.0, 0.0928], ["Si", 0.8333, 0.3333, 0.0928], ["Si", 0.0, 0.6667, 0.0928], ["Si", 0.0, 0.1667, 0.0928], ["C", 0.1667, 0.6667, 0.1045], ["C", 0.3333, 0.0, 0.1045], ["C", 0.1667, 0.1667, 0.1045], ["C", 0.3333, 0.5, 0.1045], ["C", 0.5, 0.8333, 0.1045], ["C", 0.5, 0.3333, 0.1045], ["C", 0.6667, 0.6667, 0.1045], ["C", 0.8333, 0.0, 0.1045], ["C", 0.6667, 0.1667, 0.1045], ["C", 0.8333, 0.5, 0.1045], ["C", 0.0, 0.8333, 0.1045], ["C", 0.0, 0.3333, 0.1045], ["Si", 0.1667, 0.6667, 0.1393], ["Si", 0.3333, 0.0, 0.1393], ["Si", 0.1667, 0.1667, 0.1393], ["Si", 0.3333, 0.5, 0.1393], ["Si", 0.5, 0.8333, 0.1393], ["Si", 0.5, 0.3333, 0.1393], ["Si", 0.6667, 0.6667, 0.1393], ["Si", 0.8333, 0.0, 0.1393], ["Si", 0.6667, 0.1667, 0.1393], ["Si", 0.8333, 0.5, 0.1393], ["Si", 0.0, 0.8333, 0.1393], ["Si", 0.0, 0.3333, 0.1393], ["C", 1.0, 0.5, 0.1508], ["C", 0.1667, 0.8333, 0.1508], ["C", 0.0, 0.0, 0.1508], ["C", 0.1667, 0.3333, 0.1508], ["C", 0.3333, 0.6667, 0.1508], ["C", 0.3333, 0.1667, 0.1508], ["C", 0.5, 0.5, 0.1508], ["C", 0.6667, 0.8333, 0.1508], ["C", 0.5, 1.0, 0.1508], ["C", 0.6667, 0.3333, 0.1508], ["C", 0.8333, 0.6667, 0.1508], ["C", 0.8333, 0.1667, 0.1508], ["Si", 1.0, 0.5, 0.1857], ["Si", 0.1667, 0.8333, 0.1857], ["Si", 0.0, 0.0, 0.1857], ["Si", 0.1667, 0.3333, 0.1857], ["Si", 0.3333, 0.6667, 0.1857], ["Si", 0.3333, 0.1667, 0.1857], ["Si", 0.5, 0.5, 0.1857], ["Si", 0.6667, 0.8333, 0.1857], ["Si", 0.5, 1.0, 0.1857], ["Si", 0.6667, 0.3333, 0.1857], ["Si", 0.8333, 0.6667, 0.1857], ["Si", 0.8333, 0.1667, 0.1857], ["C", 0.1667, 0.6667, 0.1973], ["C", 0.3333, 0.0, 0.1973], ["C", 0.1667, 0.1667, 0.1973], ["C", 0.3333, 0.5, 0.1973], ["C", 0.5, 0.8333, 0.1973], ["C", 0.5, 0.3333, 0.1973], ["C", 0.6667, 0.6667, 0.1973], ["C", 0.8333, 0.0, 0.1973], ["C", 0.6667, 0.1667, 0.1973], ["C", 0.8333, 0.5, 0.1973], ["C", 0.0, 0.8333, 0.1973], ["C", 0.0, 0.3333, 0.1973], ["H", 0.1667, 0.6667, 0.2171], ["H", 0.3333, 0.0, 0.2171], ["H", 0.1667, 0.1667, 0.2171], ["H", 0.3333, 0.5, 0.2171], ["H", 0.5, 0.8333, 0.2171], ["H", 0.5, 0.3333, 0.2171], ["H", 0.6667, 0.6667, 0.2171], ["H", 0.8333, 0.0, 0.2171], ["H", 0.6667, 0.1667, 0.2171], ["H", 0.8333, 0.5, 0.2171], ["H", 0.0, 0.8333, 0.2171], ["H", 0.0, 0.3333, 0.2171], ["Ba", 0.6816, 0.1791, 0.9359], ["Ba", 0.7804, 0.5288, 0.623], ["O", 0.8263, 0.0101, 0.6009], ["O", 0.415, 0.2887, 0.7191], ["O", 0.3252, 0.6607, 0.9695], ["Ba", 0.0032, 0.9675, 0.6259], ["Ba", 0.4277, 0.0924, 0.6283], ["Ba", 0.3241, 0.7828, 0.8084], ["O", 0.6912, 0.8368, 0.9695], ["O", 0.5615, 0.2502, 0.7758], ["O", 0.512, 0.5039, 0.9698], ["O", 0.5095, 0.9966, 0.968], ["O", 0.4969, 0.6226, 0.734], ["O", 0.3198, 0.654, 0.5353], ["O", 0.4534, 0.3224, 0.6598], ["O", 0.683, 0.3321, 0.5367], ["O", 0.2238, 0.1341, 0.6025], ["O", 0.5135, 0.816, 0.6872], ["Ba", 0.5346, 0.7634, 0.5736], ["Ba", 0.3344, 0.3497, 0.9324], ["O", 0.8999, 0.4441, 0.6645], ["Ba", 0.9149, 0.2074, 0.8889], ["Ba", 0.4931, 0.4313, 0.7616], ["O", 0.6695, 0.562, 0.9262], ["O", 0.3063, 0.6027, 0.6427], ["Ba", 0.1769, 0.6593, 0.6754], ["O", 0.1673, 0.4716, 0.706], ["Ba", 0.3124, 0.981, 0.9396], ["O", 0.3158, 0.4866, 0.5772], ["O", 0.3415, 0.9593, 0.6794], ["O", 0.0361, 0.1492, 0.9263], ["O", 0.6265, 0.0857, 0.6582], ["Ba", 0.3553, 0.408, 0.6229], ["Ba", 0.323, 0.4341, 0.8328], ["O", 0.4001, 0.8345, 0.7604], ["O", 0.8151, 0.6319, 0.5353], ["O", 0.0296, 0.145, 0.662], ["Ba", 0.2513, 0.5687, 0.7513], ["Al", 0.67, 0.5164, 0.9567], ["O", 0.414, 0.9878, 0.8358], ["O", 0.6297, 0.2818, 0.6027], ["Ba", 0.6412, 0.3264, 0.6869], ["Ba", 0.6143, 0.8775, 0.7339], ["Ba", 0.4294, 0.0789, 0.7444], ["Ba", 0.5265, 0.3719, 0.567], ["Ba", 0.0827, 0.5298, 0.9474], ["Ba", 0.9364, 0.2566, 0.6906], ["Ba", 0.28, 0.9695, 0.5657], ["Ba", 0.687, 0.1292, 0.5699], ["Ba", 0.4165, 0.5267, 0.6919], ["O", 0.4698, 0.2095, 0.9088], ["Ba", 0.93, 0.8333, 0.9335], ["O", 0.3263, 0.4848, 0.7891], ["Ba", 0.9591, 0.4951, 0.5503], ["O", 0.3388, 0.1815, 0.5373], ["O", 0.8621, 0.1796, 0.9694], ["O", 0.1343, 0.7999, 0.969], ["O", 0.4767, 0.3329, 0.8507], ["O", 0.9698, 0.3832, 0.5901], ["Ba", 0.246, 0.1373, 0.6854], ["Ba", 0.0617, 0.2004, 0.5707], ["Ba", 0.8558, 0.2337, 0.6284], ["O", 0.1655, 0.3539, 0.533], ["O", 0.1517, 0.3248, 0.9698], ["O", 0.684, 0.8403, 0.5367], ["Al", 0.0076, 0.1596, 0.9571], ["O", 0.8633, 0.199, 0.5356], ["O", 0.4325, 0.8895, 0.6004], ["O", 0.7457, 0.19, 0.8551], ["O", 0.3367, 0.6603, 0.8462], ["O", 0.615, 0.626, 0.6103], ["O", 0.6769, 0.3624, 0.969], ["O", 0.3308, 0.1756, 0.9685], ["Ba", 0.1508, 0.6272, 0.8838], ["O", 0.61, 0.0936, 0.7102], ["Ba", 0.6068, 0.24, 0.8218], ["Ba", 0.8774, 0.8116, 0.5664], ["O", 0.8281, 0.6541, 0.9705], ["O", 0.0151, 0.006, 0.5366], ["O", 0.2627, 0.5537, 0.9157], ["Ba", 0.1816, 0.633, 0.6047], ["Al", 0.5187, 0.9838, 0.6838], ["Al", 0.3177, 0.4978, 0.5456], ["O", 0.9002, 0.4065, 0.9078], ["O", 0.6585, 0.9818, 0.905], ["O", 0.1306, 0.7875, 0.5359], ["O", 0.1408, 0.8379, 0.9026], ["Ba", 0.3288, 0.0809, 0.8718], ["O", 0.493, 0.9914, 0.5377], ["Ba", 0.5791, 0.9235, 0.8623], ["O", 0.0044, 0.0096, 0.9708], ["Ba", 0.5706, 0.8211, 0.6366], ["Ba", 0.5198, 0.7513, 0.9358], ["Ba", 0.6778, 0.4192, 0.888], ["O", 0.4805, 0.5137, 0.5346], ["O", 0.0065, 0.7369, 0.6026]]}, "definitions": "The barrier for holes is the channel's valence edge less the insulator's, and that for electrons is the insulator's conduction edge less the channel's. By our own rule, the glass's valence edge passes over one filled level for every 20 anions, which in oxides usually puts it 0.2 to 0.7 eV under the highest, and with nitrogen can put it further. Its conduction edge passes over up to as many empty levels that are spread over fewer than ten atoms.", "run_times": ["r²SCAN and HSE06 on the channel's crystal (8 atoms): 8 s on 16 vCPUs (Intel Xeon).", "melt, quench and vibrations of the glass with PET-MAD, 6 runs (90 atoms): 2,175 to 2,946 s each on 4 vCPUs (AMD EPYC).", "r²SCAN relaxation of the glass in the DFT code, 6 runs (90 atoms): 245 to 1,020 s each on 16 vCPUs (AMD EPYC, Intel Xeon).", "levels of the glass in the DFT code, once with HSE06 and twice with dielectric-dependent PBE0, 6 runs (90 atoms): 290 to 783 s each on 16 vCPUs (AMD EPYC, Intel Xeon).", "melt and quench of the insulator on the channel with PET-MAD, 10 runs (264 atoms): 1,151 to 4,107 s each on 16 vCPUs (AMD EPYC).", "r²SCAN relaxation of the stack in the DFT code, 10 runs (360 atoms): 385 to 1,014 s each on 16 vCPUs (AMD EPYC, Intel Xeon)."]}